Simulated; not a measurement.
{"formula": "Mg2ZrNi", "space_group": "P4mm", "property": "relaxed structure and formation energy", "method": {"name": "r²SCAN", "program": "dft", "known_error": "On magnetic metals in our tests, it missed measured formation enthalpies by 0.08 eV per atom and volumes by 2% on average. Its competing phases and elements may have used any of our builds. Put on one zero, their energies agreed within 0.13 meV per atom in nine of ten, but about one magnetic run in fifty ended in another state."}, "notes": ["A learned potential took the relaxation's first steps, and DFT finished it. No distortion of lower symmetry was looked for, except any that an order of spins or orbitals brings, so the crystal may be unstable against one.", "The hull is built from a list of measured and predicted phases of these elements, in the same method. Most of those were relaxed by a learned potential and then loosely by DFT, which in a few left the potential's cell as it was.", "In our tests the cohesive energies of 22 transition metals missed by 0.4 eV per atom on average, and a compound carries its elements' errors in proportion.", "The states at the Fermi level are averaged over about 0.1 eV.", "A label such as Mg1 counts that element's sites, in the structure's order.", "The formation energy is relative to hcp Mg, ω-Zr (lower in r²SCAN than its usual form) and ferromagnetic fcc Ni.", "Our list of phases has no other structure of this formula, so none was compared."], "caution": "Some of these results are doubtful; see the notes after them.", "values": {"formation_energy_eV_per_atom": -0.123, "energy_above_hull_meV_per_atom": 109, "cohesive_energy_eV_per_atom": 3.56, "band_gap_eV": 0.0, "states_at_fermi_level_per_eV_per_atom": 0.66, "unenhanced_sommerfeld_coefficient_mJ_per_K2_per_mol_of_atoms": 1.55, "density_g_per_cm3": 4.36, "volume_Å3_per_atom": 18.89, "magnetic_order": "ferromagnetic", "kind_of_order_is_decided_in_this_method": false, "net_moment_μB_per_formula_unit": 0.42, "dimensions_of_bonding": 3, "is_polar": true, "nearest_neighbours_Å": {"Zr–Ni": 2.68, "Mg–Ni": 2.72, "Mg–Mg": 3.11}, "neighbours": {"Mg1": "4 Ni at 2.72 Å, 8 Mg (4 at 3.11 and 4 at 3.18 Å) and 1 Zr at 3.13 Å", "Mg2": "8 Mg (4 at 3.11 and 4 at 3.18 Å) and 4 Zr at 3.25 Å [cuboctahedron]", "Zr": "4 Ni at 2.68 Å, 4 Zr at 3.11 Å and 5 Mg (1 at 3.13 and 4 at 3.25 Å)", "Ni": "4 Zr at 2.68 Å, 4 Mg at 2.72 Å and 4 Ni at 3.11 Å"}, "lowest_mixture_of_other_formulas": [{"formula": "MgZr2Ni2", "space_group": "P4/mbm", "share_of_atoms": 0.625, "formation_energy_eV_per_atom": -0.37, "structure_is_from": "OQMD"}, {"formula": "Mg", "share_of_atoms": 0.375}], "energy_above_that_mixture_meV_per_atom": 109}, "structure": {"cell": {"a": 3.108, "c": 7.824}, "sites": [["Mg", "1a", 0, 0, 0], ["Mg", "1b", 0.5, 0.5, 0.2941], ["Zr", "1a", 0, 0, 0.6006], ["Ni", "1b", 0.5, 0.5, 0.7961]], "relaxed_in": "r²SCAN", "before_relaxation": {"source": "a calculated one from the Alexandria database", "space_group": "P4mm", "cell": {"a": 3.097, "c": 8.014}, "sites": [["Mg", "1a", 0, 0, 0], ["Mg", "1b", 0.5, 0.5, 0.2966], ["Zr", "1a", 0, 0, 0.6017], ["Ni", "1b", 0.5, 0.5, 0.7978]]}}, "notes_on_the_results": {"notes": ["The magnetic order is undecided, since the lowest states are too close to rank with confidence. DFT often gives a metal weak moments that the real one lacks, so this one's may not be real."]}, "run_times": {"relaxation_and_ground_state": ["The learned potential PET-OMat, first guess at the structure, which DFT may not use (4 atoms): 11 s on 4 vCPUs (AMD EPYC).", "r²SCAN single point, 11 runs: from 5 s (4 atoms, 384 k-points, light settings) to 46 s (8 atoms, 256 k-points, spin-polarised, light settings) on 4 vCPUs, summing to 3.1 min.", "r²SCAN single point (16 atoms, 108 k-points, spin-polarised, light settings): 19 s on 16 vCPUs (AMD EPYC).", "r²SCAN relaxation, 2 runs (4 atoms, 486 k-points): 12 s (5 steps) and 63 s (spin-polarised, 8 steps) on 4 vCPUs (AMD EPYC).", "r²SCAN relaxation, 2 runs (4 atoms, 2,700 k-points): 17 s (6 steps) and 24 s (spin-polarised, 4 steps) on 16 vCPUs (AMD EPYC).", "r²SCAN single point with band energies (4 atoms, 2,700 k-points, bands at 270 k-points, spin-polarised): 13 s on 16 vCPUs (AMD EPYC).", "Together these used 38 vCPU-minutes."]}}